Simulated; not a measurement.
{"step": "O–H → H on another O, sought towards the channel's middle, in a cell of charge +1", "site": "one of the stack's own O atoms", "place": "0.4 Å into the amorphous Al₂O₃ from interface 2, amorphous InGaZn₄O₇ over amorphous Al₂O₃", "stack": "amorphous Al₂O₃ on amorphous InGaZn₄O₇", "series": ["a proton's hop in amorphous Al₂O₃, towards the channel's middle, in a stack of amorphous Al₂O₃ on amorphous InGaZn₄O₇, by its depth at interface 2, amorphous InGaZn₄O₇ over amorphous Al₂O₃"], "model": "The clean cell has 273 atoms and is 11.0 × 11.0 Å in the plane. It repeats 14 Å of amorphous InGaZn₄O₇ and 11 Å of amorphous Al₂O₃, with no vacuum. The periodic stack has 14 Å of amorphous InGaZn₄O₇ and 11 Å of amorphous Al₂O₃, with two abrupt interfaces and no hydrogen. Both glasses were melted and quenched together, with walls to keep their cations from mixing, on the learned potential NEP89, and then annealed on the learned potential PET-MAD, while a restraint kept the layers from polarising along the normal. This one was chosen from 10 that r²SCAN relaxed, by their energies, gaps, built-in fields and odd coordinations. r²SCAN aged it by keeping whichever of 490 local disturbances lowered it, and relaxed its atoms and its period at a fixed area. The disorder of so small a cell leaves a built-in field of about 0.6 V/nm in the amorphous Al₂O₃, in r²SCAN. It is one model of many possible local structures.", "method": "Plane-wave PAW DFT in our DFT code, with waves that fade out about a cutoff of 510 eV and end at 561, the one k-point (¼, ¼, ¼) and 0.01 eV of Gaussian smearing. A model of springs sketched routes for this step, with its possible partners and the sides from which they meet. PET-MAD and another learned potential followed those, and proposed 2 routes. The meta-GGA r²SCAN took a single point at each one's top, and relaxed the ends of each, with all atoms free in a fixed lattice. It ran a climbing-image nudged elastic band of five inner images on 1 of them. The screened hybrid HSE06 then relaxed that route's ends and band again. The values in the double range-separated hybrid HISS are single points on HSE06's structures. A charge's periodic images are removed by this study's own solution of Komsa and Pasquarello's model for layered dielectrics. A band edge is the bulk's in the same functional, lined up by the potential in its layer. Every functional's start, top and end were solved with a search for lower electronic states. This is one step at one site of one model, and another mechanism can be lower. The energies have no vibrations, tunnelling or temperature.", "known_errors": "Against 10 measured activation energies of H₂'s reaction with dangling bonds and of the H's loss, with zero-point terms, HSE06 was 0.35 eV off on average (16% of their size). That missed our marks, but beat predicting no change between like cases. The others' mean misses were: HISS 0.36 eV (17%), r²SCAN 0.39 eV (18%). At the Si and Ge of a channel, its barriers counted from H₂ in the gas were on average 0.33 eV too low (21%), and its energies to free an H atom 0.48 eV too high (18%). Some of the measured barriers count from H₂ dissolved in the oxide, which could move that first error by 0.1 eV (6%) either way. Those are all in Si, SiGe, SiC or SiO₂, and no other material's, passivant's or step's energy was checked. In 162 cases drawn at random, a wider search from another seed found a top over 0.1 eV lower in r²SCAN for 11, by up to 1.05 eV (65% of its barrier). In 124 cases, VASP's r²SCAN barrier on the same structures differed by 0.01 eV on average (0.9%).", "conventions": "The reaction energy is the end's less the start's. Each is this route's own local minimum, with the reactants or the products side by side, and their lowest form can lie well under it. Atoms keep their numbers in the clean stack, but for added ones and the site's own H, which follow those, and z runs across the layers. Each near atom is given in one periodic image, so a bond may cross the cell's edge. An IAO charge is an atom's charge in our DFT code's intrinsic atomic orbitals. This thin cell's gap is wider than the bulk's, so it can hold a carrier on atoms that it would leave in a thick layer.", "bonds_in_HSE06": {"broken": ["In20–O120", "O109–H274"], "formed": ["O120–H274"]}, "barrier_eV": {"HSE06": 0.34, "HISS": 0.36, "r²SCAN": 0.35}, "reverse_barrier_eV": {"HSE06": 0.61, "HISS": 0.72, "r²SCAN": 0.54}, "reaction_energy_eV": {"HSE06": -0.27, "HISS": -0.36, "r²SCAN": -0.19}, "agreement_of_the_functionals": {"spread_of_the_barrier": "0.02 eV, or 6% of HSE06's barrier", "all_give_the_reaction_energy_one_sign": true}, "paths": {"HSE06": {"distance_along_it_angstrom": [0.0, 0.39, 0.83, 1.3, 1.62, 2.03, 2.39], "uncorrected_energy_eV": [0.0, 0.04, 0.16, 0.34, 0.02, -0.21, -0.26], "lengths_angstrom": {"In20–O120": [2.45, 2.53, 2.61, 2.64, 2.67, 2.9, 3.05], "O109–H274": [0.97, 0.97, 0.99, 1.15, 1.51, 1.77, 1.94], "O120–H274": [2.41, 2.21, 1.83, 1.34, 1.03, 0.98, 0.97]}}, "r²SCAN": {"distance_along_it_angstrom": [0.0, 0.39, 0.85, 1.28, 1.63, 2.0, 2.33], "uncorrected_energy_eV": [0.0, 0.04, 0.18, 0.35, 0.04, -0.15, -0.18], "lengths_angstrom": {"In20–O120": [2.43, 2.51, 2.6, 2.62, 2.68, 2.89, 3.03], "O109–H274": [0.98, 0.98, 1.0, 1.16, 1.55, 1.78, 1.93], "O120–H274": [2.39, 2.18, 1.8, 1.34, 1.03, 0.99, 0.98]}}}, "hydrogen's_vibrations_in_r²SCAN": {"moving_atoms_with_all_others_held": ["H274"], "harmonic_modes_per_cm": {"start": [851, 1028, 3402], "top": ["838i", 1375, 1509], "end": [802, 1019, 3374]}, "zero_point_energy_to_add_eV": {"barrier": {"H": -0.149, "D": -0.105}, "reverse_barrier": {"H": -0.143, "D": -0.101}, "reaction_energy": {"H": -0.005, "D": -0.004}}}, "rates": {"about": "Estimates as (kT/h) exp(−barrier/kT), with any zero-point term above, and with no entropy or tunnelling. They are for atoms that already lie as at that end, so the supply of a reactant isn't in them. A barrier under 0.15 eV has none, nor has a path with no top between its ends, or an end that is held or that lies over a dip. The isotope ratio is from the harmonic partition functions of the modes above. An error of 0.1 eV is a factor of 18 at 125 °C, and of 6 at 400 °C.", "forward at 125 °C": {"log10_per_second": {"HSE06": 10.5, "HISS": 10.2, "r²SCAN": 10.4}, "spread_in_decades": 0.3, "rate_over_that_with_D_for_every_moving_H": 3.9}, "forward at 400 °C": {"log10_per_second": {"HSE06": 11.7, "HISS": 11.6, "r²SCAN": 11.6}, "spread_in_decades": 0.1, "rate_over_that_with_D_for_every_moving_H": 2.4}, "reverse at 125 °C": {"log10_per_second": {"HSE06": 7.0, "HISS": 5.6, "r²SCAN": 7.9}, "spread_in_decades": 2.3, "rate_over_that_with_D_for_every_moving_H": 3.7}, "reverse at 400 °C": {"log10_per_second": {"HSE06": 9.7, "HISS": 8.8, "r²SCAN": 10.2}, "spread_in_decades": 1.4, "rate_over_that_with_D_for_every_moving_H": 2.4}}, "electrons_in_HSE06": {"gap of amorphous InGaZn₄O₇, eV": 2.47, "start": {"iao_charges": {"H274": 0.39, "O109": -0.73, "O120": -0.96}}, "top": {"iao_charges": {"H274": 0.35, "O109": -0.81, "O120": -0.93}}, "end": {"iao_charges": {"H274": 0.36, "O109": -0.89, "O120": -0.84}}}, "ends_in_HSE06": {"start": [{"atom": "H274", "bonds_angstrom": {"O109": 0.973}}, {"atom": "O109", "bonds_angstrom": {"H274": 0.973, "Al189": 1.884, "Al169": 1.935, "In20": 2.418}, "bond_angles_degrees": [91.2, 99.6, 110.8, 115.3, 117.3, 117.4]}, {"atom": "O120", "bonds_angstrom": {"Zn44": 1.983, "In21": 2.141, "In19": 2.201, "In20": 2.449}, "bond_angles_degrees": [97.5, 97.7, 98.4, 110.1, 122.9, 132.6]}], "end": [{"atom": "H274", "bonds_angstrom": {"O120": 0.972}}, {"atom": "O109", "bonds_angstrom": {"Al189": 1.803, "Al169": 1.841, "In20": 2.175}, "bond_angles_degrees": [113.0, 113.3, 124.9]}, {"atom": "O120", "bonds_angstrom": {"H274": 0.972, "Zn44": 2.021, "In21": 2.196, "In19": 2.347}, "bond_angles_degrees": [91.4, 99.5, 104.2, 111.7, 122.5, 123.4]}]}, "near_atoms_in_HSE06_angstrom": {"start": {"H274": [0.1, -0.35, -0.86], "O109": [0.57, 0.48, -1.05], "O120": [-0.67, -0.22, 1.42], "In20": [-1.15, 1.76, 0.06], "Al189": [2.29, 0.46, -0.26], "Zn44": [0.14, -1.98, 0.98], "O82": [-0.49, -2.5, -0.86], "O67": [2.4, 0.38, 1.5], "Al169": [0.48, 0.47, -2.98], "O113": [-2.89, -0.05, -0.45], "O129": [-0.92, -0.69, -2.77], "O139": [-0.13, 2.39, 1.86], "In21": [0.43, 0.73, 2.99], "O205": [2.93, -0.95, -1.05], "In19": [-2.75, -0.91, 1.65], "Al152": [-2.45, 0.17, -2.19], "O135": [-1.91, 1.82, -1.99], "O69": [-1.64, -2.79, 1.49], "O117": [2.76, 2.05, -0.76], "Al156": [-0.59, -2.43, -2.6], "O240": [0.03, 3.63, -0.49], "O198": [2.27, 0.74, -3.21]}, "top, those over 0.1 Å from the start": {"H274": [0.0, 0.0, 0.0], "O109": [0.51, 0.54, -0.88], "O120": [-0.5, -0.31, 1.21], "In20": [-1.2, 1.91, -0.04], "Zn44": [0.2, -2.14, 0.89], "O82": [-0.49, -2.64, -0.89], "Al169": [0.43, 0.48, -2.8], "O139": [-0.28, 2.34, 1.83]}, "end, those over 0.1 Å from the start": {"H274": [-0.24, -0.09, 0.66], "O109": [0.5, 0.66, -0.97], "O120": [-0.49, -0.49, 1.51], "In20": [-1.06, 1.97, -0.19], "Al189": [2.16, 0.52, -0.28], "Zn44": [0.2, -2.3, 0.92], "O82": [-0.51, -2.64, -0.86], "Al169": [0.45, 0.49, -2.8], "O139": [-0.23, 2.27, 1.76], "In21": [0.53, 0.76, 3.0], "O135": [-2.03, 1.8, -2.04], "O240": [0.08, 3.76, -0.47]}}, "run_times": ["r²SCAN relaxation in our DFT code (273 atoms): 41 s on 16 vCPUs (AMD EPYC).", "r²SCAN single point with a search for lower states in our DFT code, 4 runs (273 to 274 atoms): 156 to 225 s each on 16 vCPUs (AMD EPYC).", "sketches of the reaction's routes from a model of springs: 5 s on 2 vCPUs (AMD EPYC).", "searches for saddles and their ends with a learned potential, and not DFT (274 atoms): 11 s on one shared H100.", "r²SCAN single point in our DFT code, 2 runs (274 atoms): 53 to 66 s each on 16 vCPUs (AMD EPYC).", "r²SCAN relaxation of a reaction's end in our DFT code, 4 runs (274 atoms): 108 to 157 s each on 16 vCPUs (AMD EPYC).", "search of the reaction's routes with the learned potential PET-MAD (274 atoms): 470 s on 16 vCPUs (AMD EPYC).", "r²SCAN elastic band in our DFT code (274 atoms): 910 s on 16 vCPUs (AMD EPYC).", "HSE06 relaxation in our DFT code (273 atoms): 400 s on 16 vCPUs (AMD EPYC).", "HSE06 single point with a search for lower states in our DFT code (273 atoms): 607 s on 32 vCPUs (AMD EPYC).", "HSE06 relaxation of a reaction's end in our DFT code, 2 runs (274 atoms): 16 to 18 s each on one H100.", "HSE06 elastic band in our DFT code (274 atoms): 78 s on one H100.", "HSE06 single point with a search for lower states in our DFT code, 2 runs (274 atoms): 40 to 43 s each on one H100.", "HSE06 single point with a search for lower states in our DFT code (274 atoms): 37 s on one H200.", "HISS single point with a search for lower states in our DFT code, 2 runs (274 atoms): 52 to 125 s each on one H200.", "HISS single point with a search for lower states in our DFT code (273 atoms): 625 s on 32 vCPUs (AMD EPYC).", "HISS single point with a search for lower states in our DFT code (274 atoms): 64 s on one H100.", "r²SCAN displacements of hydrogen in our DFT code, 3 runs (274 atoms): 195 to 216 s each on 16 vCPUs (AMD EPYC)."]}